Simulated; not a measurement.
{"reaction": "[Zn(SO₄)(H₂O)₅] + SO₄²⁻ ⇌ [Zn(SO₄)₂(H₂O)₄]²⁻ + H₂O", "what": "Binding of SO₄²⁻, to give Zn(II) with 2 × sulfate, at a net charge of −2", "ligand": {"name": "sulfate", "as_a_neutral_molecule": "H₂SO₄", "SMILES_without_its_movable_protons,_and_with_its_donors_numbered": "[O-:1]S([O-:2])(=[O:3])=[O:4]"}, "about": "An equilibrium in water at 25 °C and infinite dilution, of the sort that decides what wet etches, cleans and polishes dissolve and keep in solution. A complex here has one central atom, and is given in its lowest form found, with whatever number of bound waters that has. Ions and ligands are crossed to fill series, so many of these species would really precipitate, polymerise or react further, or form too slowly to be seen, and none of that is considered.", "series": ["Binding of SO₄²⁻, to give M(II) with 2 × sulfate, at a net charge of −2", "Binding of L, with a charge of −2, to give Zn(II) with 2 × L, at a net charge of −2", "Binding of SO₄²⁻, to give Zn(II) with n × sulfate, at a net charge of +2 − 2n"], "method": {"solvent": "There are two models of the water, both inside a continuum. The fuller one gives each solute 12 explicit outer waters, beyond any that are bound to its centre. The other has no outer waters. The continuum has no hydrogen bonds, and hydrates small or highly charged ions too weakly, so without outer waters a reaction that neutralises charge is often too favourable by many powers of ten.", "structures": "The learned potential OrbMol-v2, with a cheap continuum and corrections from DFT, searched the number of bound waters, the donors, the protons' places, the shape and the conformation. The lowest forms were then relaxed in B3LYP-D4 by PySCF, in C-PCM water with SMD's radii, with def2-SVP on H to F, def2-TZVP on heavier atoms (less the main groups' f functions), and diffuse functions on N, chalcogens and halogens. They were ranked by their free energy in ωB97M-V, the main method, less 8 kJ/mol for each bound water, which is our estimate of its gain from outer waters. The lowest was given outer waters, as were any close second and any likely form with one or two more bound waters, which may last only among outer ones. The lowest of those was then taken, by that method and the potential's vibrations, or by DFT's own where those were in doubt. It's used in every method. The model with no outer waters uses the form from which that cluster was begun, which needn't be its own lowest. Except under its clusters, a species is described below as it is with no outer waters.", "outer_waters": "The learned potential searched about 250 arrangements of the outer waters on that form, and B3LYP-D4 relaxed the whole of the likeliest cluster in which the solute keeps its protons and ligands. Its vibrations are from one-sided differences of DFT's forces, less the potential's estimate of their anharmonic error. A solute X has the chemical potential of X(H₂O)₁₂, less that of (H₂O)₁₂ at a twelfth of the liquid's concentration. One minimum so stands for the liquid's many arrangements. Bound waters may come off as it relaxes, which leaves more than 12 outer ones, and those further ones are subtracted at water's own chemical potential. The solute's conformation isn't searched again among the waters, so it may keep an inner hydrogen bond that they would really open. A free ligand, or an ion with only water's ligands, usually has the mean of two or three independent searches. Any CCSD(T) value with outer waters is ωB97M-V's, plus what CCSD(T) changes in the reaction without them, in which each proton is for this counted as H₃O⁺ less H₂O. There is none if a species has another form among the waters.", "free_energies": "All methods share the terms for nuclear motion: a rigid rotor with B3LYP-D4's unscaled harmonic vibrations, from differences of its forces, with Grimme's free-rotor entropy for modes under about 100 cm⁻¹. Small imaginary wavenumbers, which waters' nearly free turns often give, count as real. The terms include the spin's multiplicity and the symmetry number, which for a complex and its clusters is that of its donors on the nearest ideal polyhedron, halved if it's chiral and its ligand isn't. A linear complex has the whole molecule's, if that is larger. Other forms, conformers and orbital degeneracy aren't counted. Solutes are at 1 mol/L, and water is the pure liquid.", "energies": "Final energies are single points by PySCF, in the def2-TZVPD basis with density fitting, in SMD's continuum of water at 25 °C, with SMD18's radii for Br and I and at least 2 Å for each metal. Elements past Kr have def2's scalar-relativistic core potentials, and there is no other relativity, no spin–orbit coupling and no counterpoise correction. The second continuum is C-PCM, with 1.2 times the van der Waals radii (1.32 Å for H, and at least 2.4 Å for metals) and no surface tensions. The values in a vacuum are on the same structures. There most ions with two or more negative charges don't bind their last electrons, which only the basis holds in.", "water": "With outer waters, a water molecule's chemical potential is the step from (H₂O)₁₂ to (H₂O)₁₃, by the means of about 16 searches of each. Without them, it's that of one molecule in the continuum, at 55.34 mol/L.", "properties": "Charges, spins and Wiberg's bond orders are of ωB97M-V's orbitals in SMD, in intrinsic atomic orbitals that are built on the free atoms' Hartree–Fock orbitals. The frontier levels are that calculation's too, where the lowest empty one is often a diffuse state, and the dipole is about the centre of mass.", "tests": "Of 464 species that were searched again with twice the starts, 13 came out over 14 kJ/mol lower with outer waters, which is 2.5 powers of ten in a constant, and 13 as much higher. The largest fall was 25 kJ/mol. Of 925 searches of outer waters on ions that had several, 1 ended over 25 kJ/mol above their middle one, or the lower of two. Such a stray is left out, but wouldn't be noticed in a complex with a ligand, which nearly always has only one. In 189 reactions with no outer waters, ωB97M-V/def2-QZVPPD was 2.9 kJ/mol from the main method on average (4.2% of their free energies' mean size). In 189 reactions with no outer waters, ωB97M-V by Psi4 was 0.9 kJ/mol from the main method on average (1.3% of their free energies' mean size).", "runs": "The runs below include those on rival forms, whose warnings needn't apply to the forms that are used."}, "results": [{"model": "with 12 outer waters", "equation": "[Zn(SO₄)(H₂O)₅] + SO₄²⁻ ⇌ [Zn(SO₄)₂(H₂O)₄]²⁻ + H₂O", "known_error": "Against 553 binding constants that were measured, or follow from measured constants, ωB97M-V's values with 12 outer waters were 2.5 powers of ten off on average (50% of their mean size), with a mean error of +1.8. The other methods' average misses were: PBE0-D3(BJ) 3.3, r²SCAN-D4 2.9, CCSD(T) 2.5 (on 131). Between like-charged cases that differ only in the ion or the ligand, the 2741 changes were off by 67% of their measured mean size, and 92% of the 1754 of a power of ten or more had the right sign. Within one oxidation state, the 2708 changes were off by 67% of their measured mean size, and 92% of the 1736 of a power of ten or more had the right sign. The check of ωB97M-V, whose marks were 2 powers of ten, 50% and 85%, was missed. For the 270 with a ligand that we class, like this one, as binding by one donor, the mean error was +0.3, with a standard deviation of 1.9. For the 9 with this case's charges, the mean error was +1.2, with a standard deviation of 2.5. For the 45 with this ion, the mean error was +2.7, with a standard deviation of 2.1. For the 24 with this ligand, the mean error was +0.9, with a standard deviation of 1.7.", "scatter": "Independent searches of one solute's outer waters scatter by about 6 kJ/mol, which here is a standard deviation of about 1.5 in the value.", "log₁₀ K of binding": {"ωB97M-V": 1.5, "PBE0-D3(BJ)": 2.0, "r²SCAN-D4": 1.3}, "agreement": "The 3 methods agree in sign, and span 0.7, or 47% of ωB97M-V's value. They share the structures and the model of the water, whose errors aren't in that spread."}, {"model": "with no outer waters", "equation": "[Zn(SO₄)(H₂O)₅] + SO₄²⁻ ⇌ [Zn(SO₄)₂(H₂O)₄]²⁻ + H₂O", "known_error": "Against 553 binding constants that were measured, or follow from measured constants, ωB97M-V's values with no outer waters were 9.3 powers of ten off on average (185% of their mean size), with a mean error of +9.3. The other methods' average misses were: PBE0-D3(BJ) 10.0, r²SCAN-D4 10.1, LC-ωPBE-D3(BJ) 10.4, CCSD(T) 9.1 (on 188). Between like-charged cases that differ only in the ion or the ligand, the 2741 changes were off by 121% of their measured mean size, and 93% of the 1754 of a power of ten or more had the right sign. Within one oxidation state, the 2708 changes were off by 120% of their measured mean size, and 93% of the 1736 of a power of ten or more had the right sign. The check of ωB97M-V, whose marks were 2 powers of ten, 50% and 85%, was missed. For the 270 with a ligand that we class, like this one, as binding by one donor, the mean error was +6.9, with a standard deviation of 5.1. For the 9 with this case's charges, the mean error was +9.2, with a standard deviation of 4.6. For the 45 with this ion, the mean error was +8.0, with a standard deviation of 5.3. For the 24 with this ligand, the mean error was +8.6, with a standard deviation of 3.5.", "log₁₀ K of binding": {"ωB97M-V": 7.0, "PBE0-D3(BJ)": 7.8, "r²SCAN-D4": 8.3, "LC-ωPBE-D3(BJ)": 7.1}, "agreement": "The 4 methods agree in sign, and span 1.3, or 19% of ωB97M-V's value. They share the structures and the model of the water, whose errors aren't in that spread.", "in_another_continuum": {"ωB97M-V in C-PCM": 11.8}}], "free_energy's_parts_kJ_per_mol": {"ωB97M-V energy in a vacuum": -572.5, "ωB97M-V SMD solvation": 506.3, "B3LYP-D4 nuclear motion, with spin and symmetry": 26.1, "total with no outer waters": -40.2, "ωB97M-V change to the model with outer waters": 31.4, "total with 12 outer waters": -8.8}, "species": [{"species": "[Zn(SO₄)(H₂O)₅]", "spin": "singlet", "coordination_number": 6, "shape": "octahedral", "opposite_each_other": ["H₂O and H₂O", "H₂O and H₂O", "H₂O and sulfuryl O of SO₄"], "bonds_to_the_centre": [{"donor": "sulfuryl O of SO₄", "B3LYP-D4_lengths_Å": [2.07], "ωB97M-V_bond_orders": [0.14]}, {"donor": "H₂O", "B3LYP-D4_lengths_Å": [2.134, 2.142, 2.142, 2.143, 2.147], "ωB97M-V_bond_orders": [0.11, 0.11, 0.11, 0.1, 0.1]}], "ωB97M-V_charges_e": {"Zn": 1.57, "SO₄": -1.72, "H₂O, on average": 0.03}, "most_positive_proton": {"on": "O", "ωB97M-V_charge_e": 0.434, "B3LYP-D4_bond_length_Å": 0.971}, "ωB97M-V_levels_eV": {"highest filled": -9.878, "lowest empty": 0.435}, "ωB97M-V_dipole_D": 28.1, "ωB97M-V_SMD_solvation_energy_kJ_per_mol": -349.0, "B3LYP-D4_zero_point_energy_kJ_per_mol": 368.5, "symmetry_number": 4, "searched": {"relaxations by the learned potential": 660, "constitutions ranked by DFT": 51, "forms that DFT began to relax": 15}, "other_forms": [{"form": "[Zn(SO₄)(H₂O)₄]", "spin": "singlet", "shape": "trigonal bipyramidal", "donors": {"sulfuryl O of SO₄": 1, "H₂O": 4}, "free_energy_above_it_with_no_outer_waters_kJ_per_mol": {"ωB97M-V": 8.9, "PBE0-D3(BJ)": 5.1, "r²SCAN-D4": 10.9, "LC-ωPBE-D3(BJ)": 3.0}}], "its_clusters_with_outer_waters": [{"hydrogen_bonds_given_to_the_outer_waters": 8, "hydrogen_bonds_taken_from_them": 7, "ωB97M-V_charge_on_them_e": 0.15, "B3LYP-D4_bonds_to_the_centre_Å": {"sulfuryl O of SO₄": [2.101], "H₂O": [2.13, 2.144, 2.151, 2.158, 2.161]}, "ωB97M-V_chemical_potential_less_that_with_no_outer_waters_kJ_per_mol": -18.3}]}, {"species": "SO₄²⁻", "spin": "singlet", "ωB97M-V_most_negative_donor's_charge_e": -1.14, "ωB97M-V_levels_eV": {"highest filled": -9.054, "lowest empty": 1.174}, "ωB97M-V_dipole_D": 0.01, "ωB97M-V_SMD_solvation_energy_kJ_per_mol": -984.4, "B3LYP-D4_zero_point_energy_kJ_per_mol": 39.5, "symmetry_number": 12, "searched": {"relaxations by the learned potential": 176, "constitutions ranked by DFT": 1, "forms that DFT began to relax": 1}, "its_clusters_with_outer_waters": [{"hydrogen_bonds_given_to_the_outer_waters": 0, "hydrogen_bonds_taken_from_them": 10, "ωB97M-V_charge_on_them_e": -0.57, "ωB97M-V_chemical_potential_less_that_with_no_outer_waters_kJ_per_mol": -30.4}, {"hydrogen_bonds_given_to_the_outer_waters": 0, "hydrogen_bonds_taken_from_them": 9, "ωB97M-V_charge_on_them_e": -0.55, "ωB97M-V_chemical_potential_less_that_with_no_outer_waters_kJ_per_mol": -24.2}, {"hydrogen_bonds_given_to_the_outer_waters": 0, "hydrogen_bonds_taken_from_them": 10, "ωB97M-V_charge_on_them_e": -0.57, "ωB97M-V_chemical_potential_less_that_with_no_outer_waters_kJ_per_mol": -30.1}]}, {"species": "[Zn(SO₄)₂(H₂O)₄]²⁻", "spin": "singlet", "coordination_number": 6, "shape": "octahedral", "opposite_each_other": ["H₂O and H₂O", "H₂O and H₂O", "sulfuryl O of SO₄ and sulfuryl O of SO₄"], "bonds_to_the_centre": [{"donor": "sulfuryl O of SO₄", "B3LYP-D4_lengths_Å": [2.087, 2.088], "ωB97M-V_bond_orders": [0.13, 0.13]}, {"donor": "H₂O", "B3LYP-D4_lengths_Å": [2.153, 2.154, 2.162, 2.162], "ωB97M-V_bond_orders": [0.11, 0.11, 0.1, 0.1]}], "ωB97M-V_charges_e": {"Zn": 1.55, "SO₄, on average": -1.73, "H₂O, on average": -0.02}, "most_positive_proton": {"on": "O", "ωB97M-V_charge_e": 0.421, "B3LYP-D4_bond_length_Å": 0.97}, "ωB97M-V_levels_eV": {"highest filled": -9.779, "lowest empty": 0.729}, "ωB97M-V_dipole_D": 0.03, "ωB97M-V_SMD_solvation_energy_kJ_per_mol": -796.3, "B3LYP-D4_zero_point_energy_kJ_per_mol": 352.4, "symmetry_number": 8, "searched": {"relaxations by the learned potential": 308, "constitutions ranked by DFT": 32, "forms that DFT began to relax": 9}, "other_forms": [{"form": "[Zn(SO₄)₂(H₂O)₃]²⁻", "spin": "singlet", "shape": "square pyramidal", "donors": {"sulfuryl O of SO₄": 2, "H₂O": 3}, "free_energy_above_it_with_no_outer_waters_kJ_per_mol": {"ωB97M-V": 3.9, "PBE0-D3(BJ)": 0.7, "r²SCAN-D4": 6.2, "LC-ωPBE-D3(BJ)": -1.6}}], "B3LYP-D4_harmonic_wavenumbers_cm⁻¹": "26 36 46 55 98 115 116 129 137 138 158 165 206 206 208 223 243 261 288 293 306 374 379 384 385 441 442 446 448 548 558 562 569 577 578 593 594 602 605 882 884 914 919 943 946 995 996 1040 1040 1126 1127 1592 1593 1596 1597 3231 3233 3254 3258 3802 3802 3804 3804", "B3LYP-D4_atoms_Å": "Zn 0.000 0.000 0.000; O -2.069 0.222 -0.160; S -2.902 -0.284 -1.315; O -4.310 0.050 -1.078; O -2.400 0.365 -2.561; O -2.708 -1.759 -1.412; O 2.070 -0.220 0.156; S 2.904 0.284 1.312; O 2.706 1.757 1.416; O 2.407 -0.372 2.555; O 4.313 -0.045 1.070; O 0.144 2.039 0.704; O -0.194 -0.676 2.035; O 0.198 0.675 -2.036; O -0.143 -2.039 -0.705; H 0.728 -0.604 2.403; H 1.098 2.127 0.974; H 0.011 2.672 -0.019; H -0.743 -0.086 2.574; H -0.724 0.600 -2.406; H 0.749 0.085 -2.573; H -0.006 -2.672 0.017; H -1.098 -2.129 -0.971", "its_clusters_with_outer_waters": [{"hydrogen_bonds_given_to_the_outer_waters": 4, "hydrogen_bonds_taken_from_them": 11, "ωB97M-V_charge_on_them_e": -0.31, "B3LYP-D4_bonds_to_the_centre_Å": {"sulfuryl O of SO₄": [2.09, 2.097], "H₂O": [2.143, 2.146, 2.155, 2.169]}, "ωB97M-V_chemical_potential_less_that_with_no_outer_waters_kJ_per_mol": -24.3}], "the_first_cluster's_B3LYP-D4_atoms_Å": "Zn 0.000 0.000 0.000; O -2.086 0.113 0.058; S -2.990 -0.448 -1.001; O -4.369 0.023 -0.719; O -2.543 0.070 -2.325; O -2.912 -1.923 -0.976; O 2.097 -0.015 0.029; S 2.984 0.968 0.748; O 2.649 2.340 0.300; O 2.740 0.830 2.206; O 4.386 0.639 0.414; O -0.106 2.149 0.111; O 0.131 -0.146 2.160; O 0.156 0.139 -2.133; O -0.199 -2.121 -0.256; H 1.062 0.107 2.356; H 0.801 2.507 0.012; H -0.679 2.490 -0.626; H -0.395 0.605 2.533; H -0.743 -0.063 -2.479; H 0.814 -0.514 -2.497; H -0.009 -2.584 0.595; H -1.145 -2.285 -0.465; O -4.305 2.806 -0.375; H -4.169 2.971 0.570; H -4.396 1.827 -0.447; O 4.258 0.285 -2.477; H 3.884 1.191 -2.600; H 4.433 0.253 -1.515; O -1.893 2.817 -1.816; H -2.707 3.009 -1.297; H -2.058 1.906 -2.142; O 0.597 2.553 -3.398; H -0.110 3.095 -3.010; H 0.462 1.675 -2.969; O -0.941 2.303 2.779; H -0.090 2.595 3.182; H -0.780 2.414 1.817; O 1.627 2.872 3.706; H 2.086 2.202 3.148; H 1.957 3.727 3.391; O 5.423 -1.719 1.419; H 5.119 -0.831 1.121; H 5.518 -1.640 2.381; O 3.161 2.848 -2.414; H 2.251 2.822 -2.794; H 3.013 2.752 -1.448; O 0.695 -3.009 2.185; H 0.488 -2.104 2.486; H 1.585 -2.931 1.763; O 2.159 -1.420 -2.991; H 2.254 -2.171 -2.385; H 2.934 -0.833 -2.791; O 2.911 -2.666 0.589; H 3.813 -2.490 0.939; H 2.602 -1.781 0.299; O -6.381 -1.830 -0.314; H -5.667 -1.166 -0.453; H -7.170 -1.304 -0.120"}], "run_times": ["a search by a learned potential (OrbMol-v2, with a cheap continuum), with single points by B3LYP-D4 in C-PCM water in PySCF (18 atoms): 186 s on 16 vCPUs (Intel Xeon).", "relaxation of the likeliest forms by B3LYP-D4 in C-PCM water, in PySCF, 3 runs (18 to 21 atoms): 247 to 824 s each on 8 vCPUs (AMD EPYC, Intel Xeon).", "a search by a learned potential (OrbMol-v2, with a cheap continuum), with single points and forces by B3LYP-D4 in C-PCM water in PySCF, 3 runs (18 to 23 atoms): 256 to 719 s each on 16 vCPUs (AMD EPYC, Intel Xeon).", "a search by a learned potential (OrbMol-v2, with a cheap continuum), with single points by B3LYP-D4 in C-PCM water in PySCF, 2 runs (3 to 5 atoms): 18 to 42 s each on 8 vCPUs (AMD EPYC).", "relaxation of the likeliest forms by B3LYP-D4 in C-PCM water, in PySCF, 2 runs (3 to 5 atoms): 17 to 28 s each on 4 vCPUs (AMD EPYC).", "vibrations by B3LYP-D4 in C-PCM water, in PySCF, 2 runs (3 to 5 atoms): 5 to 33 s each on 4 vCPUs (AMD EPYC).", "def2-TZVPD single points in PySCF, in four functionals in SMD water, and in ωB97M-V also in C-PCM and a vacuum, 9 runs (3 to 21 atoms): 11 to 778 s each on 4 vCPUs (AMD EPYC, Intel Xeon).", "vibrations by B3LYP-D4 in C-PCM water, in PySCF, 4 runs (18 to 23 atoms): 402 to 1,093 s each on 16 vCPUs (AMD EPYC).", "a search of outer waters by a learned potential (OrbMol-v2, with a cheap continuum), 5 runs (41 to 59 atoms): 677 to 973 s each on 32 vCPUs (AMD EPYC, Intel Xeon).", "relaxation with outer waters by B3LYP-D4 in C-PCM water, in PySCF, 4 runs (41 to 57 atoms): 546 to 977 s each on 16 vCPUs (AMD EPYC, Intel Xeon).", "vibrations with outer waters by B3LYP-D4 in C-PCM water, in PySCF, 10 runs (41 to 59 atoms): 1,433 to 3,632 s each on 32 vCPUs (AMD EPYC, Intel Xeon).", "def2-TZVPD single points in PySCF, in three functionals in SMD water, 2 runs (57 to 59 atoms): 824 to 1,362 s each on 32 vCPUs (AMD EPYC).", "def2-TZVPD single points in PySCF, in three functionals in SMD water, 3 runs (41 atoms): 486 to 652 s each on 16 vCPUs (AMD EPYC).", "relaxation of the likeliest forms by B3LYP-D4 in C-PCM water, in PySCF (23 atoms): 827 s on 16 vCPUs (AMD EPYC).", "def2-TZVPD single points in PySCF, in four functionals in SMD water, and in ωB97M-V also in C-PCM and a vacuum, 4 runs (20 to 23 atoms): 471 to 710 s each on 8 vCPUs (AMD EPYC).", "relaxation with outer waters by B3LYP-D4 in C-PCM water, in PySCF (59 atoms): 775 s on 32 vCPUs (AMD EPYC)."]}